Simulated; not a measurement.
{"material": "amorphous C₅₆B₃₀N₁₄ at 2.801 g/cm³", "nominal_atomic_percent": {"B": 30.0, "C": 56.0, "N": 14.0}, "how_its_cells_were_made": "Learned potentials (NEPs) cooled 6 melts of about 100 atoms (starting temperature 4600 to 5300 K) at 10 to 680 K/ps, at the stated density. Of several coolings of each, the amorphous one of lowest energy was annealed by the learned potential PET-MAD. The amorphous ones were 5 from NEP89. VASP, in r²SCAN+rVV10 without spin, then relaxed each glass's atoms at 0 K. Springs hindered gas molecules from forming while it was hot. The density is an input. So fast a quench leaves far more dangling bonds than a real film has, and the composition may really crystallise or unmix.", "remarks": ["Some of these results are doubtful; see the notes after them."], "cells": 5, "density": {"method": "It's an input.", "g_per_cm3": 2.8}, "pressure": {"method": "The static pressure at that density, in r²SCAN+rVV10 by our DFT code.", "known_error": "It was within 1.5 GPa of VASP's in 19 films. It depends on the quench, and isn't a prediction of a deposited film's stress.", "gpa": 8.3}, "thermal_conductivity": {"method": "Calculated by the harmonic theory of Allen and Feldman, in r²SCAN+rVV10 without spin, by our plane-wave PAW DFT code. That relaxed each cell's atoms again at its volume, to 0.003 eV/Å, and found its force constants by perturbation theory, at 500 eV and the k-point (¼, ¼, ¼). They were interpolated to 4×4×4 wavevectors. The long-ranged forces of the Born charges are left out in every cell, where the filled and empty levels at that k-point, which may be a defect's, lie within 0.5 eV, and the levels there are smeared by 0.05 eV. A mode's diffusivity sums its couplings to the others by the heat flux, and we gave that sum's delta function a Gaussian's standard deviation of 2.6 to 2.7 meV, which is four spacings of the lower half of the modes. The modes have Bose–Einstein statistics, and the structure is frozen at every temperature. Anharmonicity, the long free paths of sound waves, any electrons' heat and a film's interfaces are left out.", "known_error": "It failed its check, and can read far too low. For 17 films of silicon nitride, silicon and carbon at room temperature, it gave a median 0.7 of the measured value, and 0.4 to 1.0 for eight in ten. It told them apart no better than one constant does. Hydrogenated silicon came out at a third of the measured value, and a bulk diamond-like carbon at under a tenth. Three carbon films read 0.8 to 1.5 at room temperature, and 0.4 to 0.9 at 100 K.", "numerical_tests": "In tests on ten networks' cells, more k-points moved the value at 300 K by 1% or less, and the Born charges' forces by up to 3%. Twice the atoms raised silicon's by 11%. VASP's force constants, with our own sum, agreed within about 1% in one cell.", "cautions": ["Some of these results are doubtful; see the notes after them."], "at_300_k_w_per_m_k": 1.99, "its_standard_error_over_the_cells": 0.04, "by_cell_at_300_k_w_per_m_k": {"1": 1.87, "2": 2.0, "3": 2.1, "4": 1.9, "5": 2.05}, "thermal_diffusivity_at_300_k_mm2_per_s": 0.886, "by_temperature_w_per_m_k": {"100 K": 0.462, "150 K": 0.875, "200 K": 1.29, "250 K": 1.67, "300 K": 1.99, "400 K": 2.45, "500 K": 2.76, "600 K": 2.96}, "notes_on_the_results": {"cautions": ["In cells 1, 3 and 5, halving or doubling the Gaussian changes the value at 300 K by 10 to 12%.", "In every cell, halving or doubling the Gaussian changes the value at 100 K by 28 to 37%."]}}, "minimum_thermal_conductivity": {"method": "Cahill and Pohl's formula, for comparison, with the speeds of sound from Voigt's averages of VASP's r²SCAN+rVV10 elastic constants. For those a learned potential proposed how the ions follow a strain.", "known_error": "For 17 films, the value at 300 K was a median 0.75 of the measured one, and 0.55 to 1.5 for eight in ten. It told them apart no better than one constant does.", "longitudinal_and_transverse_speeds_km_per_s": [13.6, 8.01], "at_300_k_w_per_m_k": 1.9, "at_high_temperature_w_per_m_k": 4.5}, "thermodynamics": {"method": "Our harmonic sums over the same r²SCAN+rVV10 modes of our DFT code, at constant volume.", "known_error": "They weren't checked against measurements. They leave out anharmonicity, expansion, the glass transition and the configurational entropy.", "heat_capacity_j_per_g_k": {"100 K": 0.104, "150 K": 0.255, "200 K": 0.435, "250 K": 0.622, "300 K": 0.8, "400 K": 1.11, "500 K": 1.34, "600 K": 1.5}, "vibrational_entropy_at_300_k_j_per_k_and_mole_of_atoms": 5.38, "zero_point_energy_mev_per_atom": 153.0}, "vibrations": {"method": "Our sums over the same harmonic r²SCAN+rVV10 modes and Allen–Feldman diffusivities of our DFT code, with the cells pooled. A participation ratio is 1 where all atoms share a mode's energy equally.", "known_error": "They weren't checked against measurements. In four cells of various glasses, VASP's wavenumbers agreed within about 5 cm⁻¹ (root mean square). So small a cell describes the lowest band poorly, and overstates a localised mode's participation ratio.", "columns": ["per cent of the modes", "their mean diffusivity in mm²/s", "per cent of the conductivity at 300 K", "their mean participation ratio at Γ"], "by_wavenumber_per_cm": {"0 to 100": [0.1, 6.544, 2.5, null], "100 to 200": [1.8, 2.464, 12.7, 0.32], "200 to 300": [4.7, 1.221, 14.9, 0.42], "300 to 400": [6.6, 0.984, 15.1, 0.46], "400 to 500": [8.1, 0.891, 14.7, 0.5], "500 to 600": [9.7, 0.817, 13.4, 0.51], "600 to 700": [10.0, 0.769, 10.7, 0.52], "700 to 800": [9.6, 0.691, 7.4, 0.5], "800 to 900": [8.0, 0.586, 4.1, 0.42], "900 to 1000": [7.6, 0.447, 2.2, 0.38], "1000 to 1100": [8.3, 0.316, 1.3, 0.36], "1100 to 1200": [7.6, 0.204, 0.6, 0.32], "1200 to 1300": [7.6, 0.135, 0.3, 0.24], "1300 to 1400": [5.5, 0.067, 0.1, 0.14], "1400 to 1500": [3.0, 0.034, 0.0, 0.09], "1500 to 1600": [1.1, 0.015, 0.0, 0.04], "1600 to 1700": [0.7, 0.002, 0.0, 0.03], "1700 to 1800": [0.1, 0.002, 0.0, 0.02]}}, "notes_on_the_results": {"remarks": ["1 of the 6 melts ended with crystallites or stacked layers, and is left out."]}, "run_times": ["r²SCAN+rVV10 relaxation, perturbation theory and Allen–Feldman sums in our DFT code, 5 runs (100 atoms): 257 to 304 s each on 16 vCPUs (AMD EPYC)."]}